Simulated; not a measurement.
{"formula": "TaRhPd2", "space_group": "P4/mmm", "property": "electric field gradients and quadrupole couplings", "method": {"name": "r²SCAN", "program": "our DFT code", "known_error": "In our tests on 74 crystals, 83 quadrupole couplings of various elements lay typically 10% from the measured ones, and within 25% four times in five, though small ones can be far off."}, "notes": ["The gradients are for atoms at rest. Vzz is the tensor's principal value of largest size. A coupling is the size of eQVzz/h, for the isotope's tabulated quadrupole moment Q (Stone, IAEA, INDC(NDS)-0833, 2021).", "Spin–orbit coupling is left out, which can move the gradients at and beside Ta. In our tests it moved some heavy elements' by next to nothing, and Bi's in Bi₂Se₃ by over half.", "The gradient at Pd is what is left of large parts that cancel. In our repeats of gradients over 0.3 × 10²¹ V/m² that passed our other checks, our DFT code's and VASP's sizes differed by over a quarter at 3 of 36 sites of Pd and 12 of 55 of Pt."], "caution": "Some of these results are doubtful; see the notes after them.", "structure": {"cell": {"a": 3.836, "c": 4.057}, "sites": [["Ta", "1a", 0, 0, 0], ["Rh", "1c", 0.5, 0.5, 0], ["Pd", "2e", 0, 0.5, 0.5]], "relaxed_in": "r²SCAN", "starting_structure": "a calculated one from the Alexandria database"}, "values": {"sites": {"Ta": {"Vzz_1e21_V_per_m2": 2.04, "asymmetry": 0.0, "isotope": "181Ta", "quadrupole_coupling_size_MHz": 156, "highest_NQR_line_MHz": 33.4}, "Rh": {"Vzz_1e21_V_per_m2": -8.15, "asymmetry": 0.0}, "Pd": {"Vzz_1e21_V_per_m2": -7.49, "asymmetry": 0.39, "Vzz_axis": "at right angles to c", "isotope": "105Pd", "quadrupole_coupling_size_MHz": 120, "highest_NQR_line_MHz": 34.9}}}, "ground_state": {"method": "r²SCAN", "program": "our DFT code", "energy_above_hull_meV_per_atom": 27, "magnetic_order": "none"}, "notes_on_the_results": {"notes": ["By Löwdin's projections, Pd's d orbitals hold 9.22 electrons, and dxy + dx²−y² − (dxz + dyz)/2 − dz² is −0.09, with z along the axis of Vzz. These counts move charge from anions to cations, so they compare only between sites with like neighbours, and to about 0.03 electron. A positive imbalance makes Vzz more positive, but uneven p orbitals, which aren't counted, often outweigh it.", "At Ta and Rh, a coarser mesh of k-points may change the gradient by up to a quarter, or by 0.04 × 10²¹ V/m² where it is small."]}, "run_times": {"this_property": ["Our DFT code, r²SCAN single point with electric field gradients (4 atoms, 16,758 k-points): 18 s on 16 vCPUs (AMD EPYC).", "Our DFT code, r²SCAN single point with electric field gradients (4 atoms, 6,300 k-points): 23 s on 4 vCPUs (AMD EPYC).", "Our DFT code, r²SCAN single point (4 atoms, 3,528 k-points): 21 s on 4 vCPUs (AMD EPYC).", "Together these used 7.7 vCPU-minutes."]}}